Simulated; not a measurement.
{"formula": "ScNi2Al", "space_group": "Fm-3m", "property": "shifts of the vibrations at Γ with pressure", "method": {"name": "harmonic modes at Γ, from force constants by perturbation theory in r²SCAN, in cells with 2% less and more volume, with the shape and atoms relaxed", "program": "The DFT code, with our own scripts for the modes and their slopes", "known_error": "In our only test on a metal, Sb, the slope was nearly twice the measured one, while in 14 insulators without moments, half of 62 measured slopes, all under 10 cm⁻¹ per GPa, were met within 0.4."}, "notes": ["A Grüneisen parameter is −d ln ν/d ln V, and a slope is that times the frequency over the bulk modulus, both at zero pressure and 0 K.", "In our tests, two codes' Grüneisen parameters differed by up to 0.15 for lines above 170 cm⁻¹, and mostly by up to 0.4 for those from 90 to 150, and none under 90 was compared. For a line near 90 cm⁻¹ that pressure softens fast, they were −5.9 and −4.4.", "In our tests on 20 non-magnetic metals in r²SCAN, 1.5 times the k-points along each axis changed the highest line's Grüneisen parameter by 3% or less in 18, and by 10 and 14% in the other two.", "The k-points can move a metal's low modes far: in our tests a denser mesh raised one by half in one metal, and made a large imaginary one real in another."], "caution": "Some of these results are doubtful; see the notes after them.", "structure": {"cell": {"a": 6.007}, "sites": [["Sc", "4a", 0, 0, 0], ["Ni", "8c", 0.25, 0.25, 0.25], ["Al", "4b", 0.5, 0.5, 0.5]], "relaxed_in": "r²SCAN", "starting_structure": "a calculated one from the Materials Project"}, "values": {"highest_mode_slope_cm-1_per_GPa": 3.4, "highest_mode_gruneisen_parameter": 1.55, "least_gruneisen_parameter_of_modes_from_50_cm-1": 1.55, "modes": [{"frequency_cm-1": 140, "symmetry": "T2g", "allowed_in": "Raman", "gruneisen_parameter": 2.9, "slope_cm-1_per_GPa": 2.8, "kinetic_energy_and_motion": "Ni 100%"}, {"frequency_cm-1": 255, "symmetry": "T1u", "allowed_in": "infrared", "gruneisen_parameter": 1.89, "slope_cm-1_per_GPa": 3.3, "kinetic_energy_and_motion": "Ni 37%, Al 34%, Sc 28%"}, {"frequency_cm-1": 316, "symmetry": "T1u", "allowed_in": "infrared", "gruneisen_parameter": 1.55, "slope_cm-1_per_GPa": 3.4, "kinetic_energy_and_motion": "Al 51%, Sc 48%"}], "bulk_modulus_GPa": 144}, "ground_state": {"method": "r²SCAN", "program": "dft", "energy_above_hull_meV_per_atom": 0, "magnetic_order": "none"}, "notes_on_the_results": {"notes": ["If it's really a metal, free electrons largely hide the infrared lines.", "A separate calculation of its harmonic spectrum, by frozen waves, found no imaginary mode at its own wavevectors."]}, "run_times": {"this_property": ["r²SCAN relaxation in a fixed cell, 3 runs (4 atoms, 16×16×16 k-mesh, 1 step): 10 s each on 4 vCPUs (Intel Xeon), summing to 30 s.", "r²SCAN DFPT Γ-point phonons with their ground state, 3 runs (4 atoms, 16×16×16 k-mesh): 2.5 to 3.5 min each on 16 vCPUs (Intel Xeon), summing to 8.8 min.", "Together these used 2.4 vCPU-hours."]}}